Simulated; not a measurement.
{"formula": "Hf2GaN", "space_group": "P6_3/mmc", "property": "optical response and colour of a metal", "method": {"name": "r²SCAN", "program": "dft", "known_error": "In our tests on 21 metals, its reflectance near 633 nm missed the measured one by 4 percentage points in the median, but by 19 to 28 in copper, TiN and AuAl₂, and in an earlier test by 38 in VN."}, "notes": ["The spectrum is that of independent particles, without local fields or spin–orbit coupling. The free electrons' damping isn't calculated, but taken as 0.1 eV. The transitions between bands are smeared by 0.1 eV, and their lifetimes, which would smooth peaks and dips, are left out.", "A reflectance is a flat surface's at normal incidence, and the colour is that of its mirror reflection in daylight. They and ε are means over polarisations. The film is free-standing and has that mean ε, and the sunlight is AM1.5G. The sphere is far smaller than the wavelength, and a value for a range is a mean over photon energy. The dip is the lowest clear local minimum from 390 to 750 nm, and its place is only rough.", "The lowest plasmon is taken as the first energy at which ε₁ rises through zero with an ε₂ under 2, or under 5 if that zero is sharp. The strongest peak of energy loss can lie far higher. Over 8 eV ε₁ often grazes zero, so the plasmon can be many eV wide, and another zero could have counted. Its energy hasn't been tested against measurement."], "values": {"unscreened_plasma_energy_of_free_electrons_eV": 4.45, "least_unscreened_plasma_energy_over_polarisations_eV": 4.02, "polarisation_of_plasmon_and_onset": "across c", "lowest_plasmon_eV": 15.61, "interband_onset_eV": null, "reflectance_percent": {"450 nm": 56, "550 nm": 52, "633 nm": 50, "650 nm": 51}, "permittivity_at_633_nm": {"ε1": 4.5, "ε2": 20}, "dip_in_reflectance": {"wavelength_nm": 600, "reflectance_percent": 50}, "interband_ε2": {"0.5 eV": 31, "0.75 eV": 23, "1 eV": 24, "1.25 eV": 26, "1.5 eV": 23, "2 eV": 19, "3 eV": 17, "5 eV": 6.3}, "colour_CIELAB": {"L*": 77, "a*": -1, "b*": -4, "C*": 4}, "sunlight_absorbed_by_an_opaque_piece_percent": 45, "daylight_through_a_10_nm_film_percent": 20, "width_of_hyperbolic_range_eV": 0.0, "absorption_of_a_small_sphere_in_water_um2_per_um3": {"400 to 700 nm": 12, "700 to 1350 nm": 5.4}, "mean_interband_ε2_from_800_to_2500_nm": 25}, "structure": {"cell": {"a": 3.205, "c": 13.829}, "sites": [["Hf", "4f", "1/3", "2/3", 0.5914], ["Ga", "2c", "1/3", "2/3", 0.25], ["N", "2a", 0, 0, 0]], "relaxed_in": "r²SCAN", "starting_structure": "a calculated one, made by putting other elements into a structure from the Materials Project or the Crystallography Open Database and relaxing it with the learned potential PET-OMat"}, "ground_state": {"method": "r²SCAN", "program": "dft", "energy_above_hull_meV_per_atom": 46, "magnetic_order": "none"}, "notes_on_the_results": {"notes": ["The free electrons' plasma energy is 4.45 eV (4.7 across c and 4.0 along c). The plasmon is given for light polarised across c, where the crystal conducts best. That polarisation's ε₁ first rises through zero at 0.88 eV, but with an ε₂ of 25 that is too damped to count as a plasmon. The lowest zero that is sharp, or has little loss, is the plasmon at 15.61 eV.", "Up to 8 eV, the mean ε₂ of the transitions between bands has local peaks of 31 at 0.5 eV and 23 at 2.4 eV. For light polarised across c, the ε₂ of the transitions between bands is already over 1 at 0.3 eV, the lowest energy that is looked at, so no onset is given. A clear window, in which it stays under 1 just above the plasmon, is looked for only where the plasmon lies under 5 eV.", "At 633 nm, depending on the polarisation, it reflects 53% across c and 45% along c, a contrast of 7 points by the unrounded values.", "The absorption of a small sphere of it in water has no strong, clear peak between 0.5 and 5 eV, but rises to 62 μm² per μm³ by 5 eV. The sphere's plasmon needs ε₁ near −3.5 and a small ε₂.", "From 2.38 eV to 2.96 eV, ε₁ is negative for one polarisation and positive for another, and that is the widest of several such stretches. But to count as hyperbolic it has to be larger in size than ε₂ in both, and no such range is 0.05 eV wide. Within that stretch it comes nearest at 2.66 eV, where ε is −3.6 + 21i across c and 3.4 + 20i along c."]}, "run_times": {"this_property": ["r²SCAN single point with independent-particle optics (8 atoms, 784 k-points, 58 empty bands): 27 min on 4 vCPUs (AMD EPYC)."]}}